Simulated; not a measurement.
{"formula": "SrNiPd2Ga4", "space_group": "R-3m", "property": "Bader charges", "method": {"name": "r²SCAN, with Bader's analysis of the density", "program": "our DFT code", "known_error": "In our tests on over 100 crystals, our DFT code's and VASP's mean charges of an element differed by 0.01 e in the median, and by about 0.3 e at most, in perchlorates, where our DFT code's match a calculation with all the electrons."}, "notes": ["Sites are numbered by element in the order of the structure's list, and are given only where an element's atoms differ by 0.05 e or more.", "A Bader charge is not an oxidation state: in a salt it's usually smaller, and in an alloy it also counts how the atoms share the space.", "Our own script averages the atoms' charges, and gives any maximum of the density on a bond between two like atoms of a non-metal or metalloid to those atoms.", "Electrons between the atoms, as in an electride, count as an atom's unless the density has a maximum there."], "structure": {"cell": {"a": 4.219, "c": 27.864}, "sites": [["Sr", "3a", 0, 0, 0], ["Ni", "3b", 0, 0, 0.5], ["Pd", "6c", 0, 0, 0.2304], ["Ga", "6c", 0, 0, 0.1369], ["Ga", "6c", 0, 0, 0.4096]], "relaxed_in": "r²SCAN", "starting_structure": "a calculated one from the Alexandria database"}, "values": {"mean_charges_e": {"Sr": 1.37, "Ni": -0.27, "Pd": -0.86, "Ga": 0.15}, "charges_of_unlike_sites_e": {"Ga1": 0.42, "Ga2": -0.11}, "mean_basin_volumes_Å3": {"Sr": 20.5, "Ni": 12.6, "Pd": 21.0, "Ga": 17.1}}, "ground_state": {"method": "r²SCAN", "program": "our DFT code", "energy_above_hull_meV_per_atom": 90, "magnetic_order": "none"}, "run_times": {"this_property": ["Our DFT code, r²SCAN single point with Bader charges (8 atoms, 722 k-points): 26 s on 4 vCPUs (AMD EPYC)."]}}